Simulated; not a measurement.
{"formula": "CaCo2Mn4O12", "space_group": "P1", "property": "effective masses", "method": {"name": "r²SCAN+U+rVV10 without spin–orbit coupling or phonons, as the bare bands' conductivity masses, averaged over each edge's carriers at 300 K", "program": "The DFT code and BoltzTraP2 26.3.1"}, "notes": ["A carrier's mass is the harmonic mean over directions.", "The distance to the next band is the least at one k-point, among the states within 0.1 eV of the edge.", "A density-of-states mass is that of one band with both spins which would hold as many carriers.", "The moments are held in their order, which a real crystal may have lost at 300 K. Another order, even of nearly the same energy, can halve or double a heavy mass.", "Values are capped at 50 mₑ. A heavier mass is only rough, and the interpolation's noise can make it far too light.", "These masses can depend strongly on the U, and with the same U two codes differed by a quarter in one of our tests. Real carriers in such a crystal may hop as small polarons, which are left out.", "Coordinates of k are in the reciprocal axes of the conventional cell.", "The remaining notes are on the crystal's structure and ground state.", "In our tests on oxides, the gap in r²SCAN with a U missed measured ones by 0.5 eV on average, and was about as often too wide as too narrow.", "r²SCAN+U+rVV10 can choose the wrong magnetic order, or give one to a crystal that really has none."], "caution": "Some of these results are doubtful; see the notes after them.", "values": {"electron_mass_mₑ": 2.2, "electron_masses_by_direction_mₑ": {"at 17° from the normal to the bc plane": 1.7, "at 13° from b": 1.9, "at 9° from [1−11]": 4.2}, "electron_mass_within_layers_mₑ": 1.9, "electron_density_of_states_mass_mₑ": 3.1, "effective_density_of_conduction_states_at_300_K_per_cm3": 1.3e+20, "conduction_bottom_at": "near k = (0.25, −0.31, 0)", "distance_to_the_next_conduction_band_of_its_spin_eV": 0.02, "distance_to_the_conduction_bottom_of_the_other_spin_eV": 0.53, "hole_mass_mₑ": 4.5, "hole_masses_by_direction_mₑ": {"normal to the bc plane": 2.8, "along b": 3.2, "normal to the ab plane": "over 50"}, "hole_mass_within_layers_mₑ": 3.0, "hole_density_of_states_mass_mₑ": 10, "effective_density_of_valence_states_at_300_K_per_cm3": 8e+20, "valence_top_at": "near k = (0.25, 0, 0.25)", "distance_to_the_next_valence_band_of_its_spin_eV": 0.26, "distance_to_the_valence_top_of_the_other_spin_eV": 0.45}, "structure": {"cell": {"a": 4.897, "b": 4.9, "c": 10.028, "alpha": 80.64, "beta": 84.84, "gamma": 59.98}, "sites": [["Ca", "1a", 0.0059, 0.0043, -0.0018], ["Co", "1a", 0.3348, 0.7696, 0.7226], ["Co", "1a", 0.6769, 0.9152, 0.2735], ["Mn", "1a", 0.0118, 0.2484, 0.2783], ["Mn", "1a", 0.3464, 0.579, 0.2783], ["Mn", "1a", 0.6653, 0.1059, 0.718], ["Mn", "1a", 0.9998, 0.4408, 0.718], ["O", "1a", 0.0167, 0.615, 0.1722], ["O", "1a", 0.0092, 0.8842, 0.3704], ["O", "1a", 0.3359, 0.4685, 0.6253], ["O", "1a", 0.3278, 0.0742, 0.8239], ["O", "1a", 0.3399, 0.9478, 0.1716], ["O", "1a", 0.3424, 0.2174, 0.3709], ["O", "1a", 0.6695, 0.802, 0.6253], ["O", "1a", 0.6718, 0.3974, 0.8246], ["O", "1a", 0.6839, 0.2804, 0.1723], ["O", "1a", 0.6759, 0.5506, 0.3709], ["O", "1a", 1.0023, 0.1355, 0.6258], ["O", "1a", 0.9951, 0.7417, 0.824]], "relaxed_in": "r²SCAN+U+rVV10 (U = 2.3 eV on Co and 1.7 eV on Mn)", "starting_structure": "a calculated one from the Alexandria database"}, "ground_state": {"method": "r²SCAN+U+rVV10", "program": "dft", "energy_above_hull_meV_per_atom": 56, "magnetic_order": "ferromagnetic", "kind_of_order_is_decided_in_this_method": false}, "notes_on_the_results": {"notes": ["Holes, whose edge lies at a point near k = (0.25, 0, 0.25): 2.83 mₑ normal to the bc plane, 3.17 along b and 570 normal to the ab plane, with a harmonic mean of 4.48. Within the layers the mass runs from 2.83 mₑ normal to the bc plane to 3.17 along b, with a harmonic mean of 2.99. Their density-of-states mass, that of one band with both spins which would hold as many carriers as all their valleys do, is 10.1 mₑ. At the edge's own wavevector, the next band of its spin lies 0.50 eV lower. Among the states within 0.1 eV of the edge, that vertical distance falls to about 0.26 eV. The other spin's edge lies about 0.45 eV lower.", "The remaining notes are on the crystal's structure and ground state.", "The crystal's relaxation moved far from the starting structure.", "The magnetic order is undecided, since the lowest states are too close to rank with confidence."], "on_the_method": {"known_error": "We have no test on magnets or on bands as narrow as its holes', whose masses depend strongly on the functional and the U, and whose real carriers often hop as small polarons."}}, "run_times": {"this_property": ["r²SCAN+U+rVV10 single point with band energies, 6 runs (19 atoms, 256 k-points, spin-polarised): from 53 s (bands at 2 k-points) to 2.2 min (bands at 320 k-points) on 16 vCPUs (AMD EPYC), summing to 11 min.", "BoltzTraP2, band interpolation and Boltzmann transport (19 atoms, 9 bands, 683 irreducible k-points): 15 s on 4 vCPUs (AMD EPYC).", "Together these used 2.8 vCPU-hours."]}}